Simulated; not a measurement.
{"series": "Responses to fields and strains: ZnO with n Be on cation sites, in a cell of 48 formula units, as a film at -3% strain", "what_changes": "the number n", "about": "These values are gathered from the members' own records, and the series may have further members that aren't given here. A pair of members is compared in the methods that have both. The methods disagree on it if two put it in opposite orders, each by more than any stated margin, and it's otherwise too close to tell if one is within that margin. Signs are counted likewise. A percentage is null where the mean size is within the margin. Agreement between methods doesn't show that they're right.", "quantities": [{"quantity": "the wurtzite phase's static permittivity along c", "methods_and_checks": ["DFT, for one domain at 0 K, from structures that the learned potential PET-MAD proposed. Each functional has its own relaxations. Against measurements, the static permittivity of stress-free cells in r²SCAN+rVV10 had errors of +12 to +18% (2 values) in ZnO and its alloys."], "members": [{"member": "n = 0 (Zn48O48)", "r²SCAN+rVV10": 8.94, "r²SCAN": 9.05, "PBEsol": 10.27, "LDA": 9.55}, {"member": "n = 4 (Zn44Be4O48)", "r²SCAN+rVV10": 8.87, "r²SCAN": 9.01, "PBEsol": 9.92, "LDA": 9.26}, {"member": "n = 12 (Zn36Be12O48)", "r²SCAN+rVV10": 9.62, "r²SCAN": 9.58, "PBEsol": 10.64, "LDA": 9.32}], "agreement": {"margin": 0.05, "all methods": {"on_each_member's_sign": {"agree": 3, "disagree": 0}, "on_each_pair's_order": {"agree": 1, "disagree": 1, "too_close_to_tell": 1}}, "r²SCAN against r²SCAN+rVV10": {"on_each_member's_sign": {"agree": 3, "disagree": 0}, "on_each_pair's_order": {"agree": 2, "disagree": 0, "too_close_to_tell": 1}, "mean_difference": 0.07, "mean_absolute_difference_as_percent_of_the_mean_size": 1.1, "mean_absolute_difference_in_changes_between_members_as_percent_of_their_mean_size": 24.0}, "PBEsol against r²SCAN+rVV10": {"on_each_member's_sign": {"agree": 3, "disagree": 0}, "on_each_pair's_order": {"agree": 3, "disagree": 0}, "mean_difference": 1.13, "mean_absolute_difference_as_percent_of_the_mean_size": 12.4, "mean_absolute_difference_in_changes_between_members_as_percent_of_their_mean_size": 41.3}, "LDA against r²SCAN+rVV10": {"on_each_member's_sign": {"agree": 3, "disagree": 0}, "on_each_pair's_order": {"agree": 2, "disagree": 1}, "mean_difference": 0.233, "mean_absolute_difference_as_percent_of_the_mean_size": 4.7, "mean_absolute_difference_in_changes_between_members_as_percent_of_their_mean_size": 121.3}}}, {"quantity": "the wurtzite phase's e33, in C/m²", "methods_and_checks": ["DFT, for one domain at 0 K, from structures that the learned potential PET-MAD proposed. Each functional has its own relaxations. Against measurements, the constants e of stress-free cells in r²SCAN+rVV10 had errors of +9 to +43% (3 values) in ZnO and its alloys."], "members": [{"member": "n = 0 (Zn48O48)", "r²SCAN+rVV10": 1.0, "r²SCAN": 0.95, "PBEsol": 0.94, "LDA": 1.02}, {"member": "n = 4 (Zn44Be4O48)", "r²SCAN+rVV10": 0.94, "r²SCAN": 0.88, "PBEsol": 0.88, "LDA": 0.96}, {"member": "n = 12 (Zn36Be12O48)", "r²SCAN+rVV10": 0.44, "r²SCAN": 0.49, "PBEsol": 0.24, "LDA": 0.68}], "agreement": {"margin": 0.015, "all methods": {"on_each_member's_sign": {"agree": 3, "disagree": 0}, "on_each_pair's_order": {"agree": 3, "disagree": 0}}, "r²SCAN against r²SCAN+rVV10": {"on_each_member's_sign": {"agree": 3, "disagree": 0}, "on_each_pair's_order": {"agree": 3, "disagree": 0}, "mean_difference": -0.02, "mean_absolute_difference_as_percent_of_the_mean_size": 6.7, "mean_absolute_difference_in_changes_between_members_as_percent_of_their_mean_size": 19.6}, "PBEsol against r²SCAN+rVV10": {"on_each_member's_sign": {"agree": 3, "disagree": 0}, "on_each_pair's_order": {"agree": 3, "disagree": 0}, "mean_difference": -0.107, "mean_absolute_difference_as_percent_of_the_mean_size": 13.4, "mean_absolute_difference_in_changes_between_members_as_percent_of_their_mean_size": 25.0}, "LDA against r²SCAN+rVV10": {"on_each_member's_sign": {"agree": 3, "disagree": 0}, "on_each_pair's_order": {"agree": 3, "disagree": 0}, "mean_difference": 0.0933, "mean_absolute_difference_as_percent_of_the_mean_size": 11.8, "mean_absolute_difference_in_changes_between_members_as_percent_of_their_mean_size": 39.3}}}, {"quantity": "the wurtzite phase's d33 with its plane clamped, in pm/V", "methods_and_checks": ["DFT, for one domain at 0 K, from structures that the learned potential PET-MAD proposed. Each functional has its own relaxations. Against measurements, the constants d of stress-free cells in r²SCAN+rVV10 had errors of +71 to +122% (2 values) in ZnO and its alloys."], "members": [{"member": "n = 0 (Zn48O48)", "r²SCAN+rVV10": 3.45, "r²SCAN": 3.31, "PBEsol": 3.38, "LDA": 3.31}, {"member": "n = 4 (Zn44Be4O48)", "r²SCAN+rVV10": 3.16, "r²SCAN": 2.99, "PBEsol": 3.09, "LDA": 3.06}, {"member": "n = 12 (Zn36Be12O48)", "r²SCAN+rVV10": 1.53, "r²SCAN": 1.7, "PBEsol": 0.91, "LDA": 2.13}], "agreement": {"margin": 0.05, "all methods": {"on_each_member's_sign": {"agree": 3, "disagree": 0}, "on_each_pair's_order": {"agree": 3, "disagree": 0}}, "r²SCAN against r²SCAN+rVV10": {"on_each_member's_sign": {"agree": 3, "disagree": 0}, "on_each_pair's_order": {"agree": 3, "disagree": 0}, "mean_difference": -0.0467, "mean_absolute_difference_as_percent_of_the_mean_size": 5.9, "mean_absolute_difference_in_changes_between_members_as_percent_of_their_mean_size": 17.7}, "PBEsol against r²SCAN+rVV10": {"on_each_member's_sign": {"agree": 3, "disagree": 0}, "on_each_pair's_order": {"agree": 3, "disagree": 0}, "mean_difference": -0.253, "mean_absolute_difference_as_percent_of_the_mean_size": 9.3, "mean_absolute_difference_in_changes_between_members_as_percent_of_their_mean_size": 28.6}, "LDA against r²SCAN+rVV10": {"on_each_member's_sign": {"agree": 3, "disagree": 0}, "on_each_pair's_order": {"agree": 3, "disagree": 0}, "mean_difference": 0.12, "mean_absolute_difference_as_percent_of_the_mean_size": 10.3, "mean_absolute_difference_in_changes_between_members_as_percent_of_their_mean_size": 38.5}}}, {"quantity": "the wurtzite phase's thickness coupling kt², in %", "methods_and_checks": ["DFT, for one domain at 0 K, from structures that the learned potential PET-MAD proposed. Each functional has its own relaxations. This quantity wasn't checked against measurements in ZnO."], "members": [{"member": "n = 0 (Zn48O48)", "r²SCAN+rVV10": 4.2, "r²SCAN": 3.8, "PBEsol": 3.4, "LDA": 3.8}, {"member": "n = 4 (Zn44Be4O48)", "r²SCAN+rVV10": 3.6, "r²SCAN": 3.2, "PBEsol": 3.0, "LDA": 3.5}, {"member": "n = 12 (Zn36Be12O48)", "r²SCAN+rVV10": 0.8, "r²SCAN": 1.0, "PBEsol": 0.2, "LDA": 1.7}], "agreement": {"margin": 0.15, "all methods": {"on_each_member's_sign": {"agree": 3, "disagree": 0}, "on_each_pair's_order": {"agree": 3, "disagree": 0}}, "r²SCAN against r²SCAN+rVV10": {"on_each_member's_sign": {"agree": 3, "disagree": 0}, "on_each_pair's_order": {"agree": 3, "disagree": 0}, "mean_difference": -0.2, "mean_absolute_difference_as_percent_of_the_mean_size": 11.6, "mean_absolute_difference_in_changes_between_members_as_percent_of_their_mean_size": 17.6}, "PBEsol against r²SCAN+rVV10": {"on_each_member's_sign": {"agree": 3, "disagree": 0}, "on_each_pair's_order": {"agree": 3, "disagree": 0}, "mean_difference": -0.667, "mean_absolute_difference_as_percent_of_the_mean_size": 23.3, "mean_absolute_difference_in_changes_between_members_as_percent_of_their_mean_size": 5.9}, "LDA against r²SCAN+rVV10": {"on_each_member's_sign": {"agree": 3, "disagree": 0}, "on_each_pair's_order": {"agree": 3, "disagree": 0}, "mean_difference": 0.133, "mean_absolute_difference_as_percent_of_the_mean_size": 16.3, "mean_absolute_difference_in_changes_between_members_as_percent_of_their_mean_size": 38.2}}}, {"quantity": "the wurtzite phase's C33, in GPa", "methods_and_checks": ["DFT, for one domain at 0 K, from structures that the learned potential PET-MAD proposed. Each functional has its own relaxations. Against measurements, the stiffness of stress-free cells in r²SCAN+rVV10 had errors of −19 to +14% (5 values) in ZnO and its alloys."], "members": [{"member": "n = 0 (Zn48O48)", "r²SCAN+rVV10": 290.0, "r²SCAN": 286.0, "PBEsol": 279.0, "LDA": 308.0}, {"member": "n = 4 (Zn44Be4O48)", "r²SCAN+rVV10": 297.0, "r²SCAN": 293.0, "PBEsol": 286.0, "LDA": 314.0}, {"member": "n = 12 (Zn36Be12O48)", "r²SCAN+rVV10": 284.0, "r²SCAN": 287.0, "PBEsol": 265.0, "LDA": 318.0}], "agreement": {"margin": 1.5, "all methods": {"on_each_member's_sign": {"agree": 3, "disagree": 0}, "on_each_pair's_order": {"agree": 1, "disagree": 2}}, "r²SCAN against r²SCAN+rVV10": {"on_each_member's_sign": {"agree": 3, "disagree": 0}, "on_each_pair's_order": {"agree": 2, "disagree": 0, "too_close_to_tell": 1}, "mean_difference": -1.67, "mean_absolute_difference_as_percent_of_the_mean_size": 1.3, "mean_absolute_difference_in_changes_between_members_as_percent_of_their_mean_size": 53.8}, "PBEsol against r²SCAN+rVV10": {"on_each_member's_sign": {"agree": 3, "disagree": 0}, "on_each_pair's_order": {"agree": 3, "disagree": 0}, "mean_difference": -13.7, "mean_absolute_difference_as_percent_of_the_mean_size": 4.7, "mean_absolute_difference_in_changes_between_members_as_percent_of_their_mean_size": 61.5}, "LDA against r²SCAN+rVV10": {"on_each_member's_sign": {"agree": 3, "disagree": 0}, "on_each_pair's_order": {"agree": 1, "disagree": 2}, "mean_difference": 23.0, "mean_absolute_difference_as_percent_of_the_mean_size": 7.9, "mean_absolute_difference_in_changes_between_members_as_percent_of_their_mean_size": 130.8}}}]}